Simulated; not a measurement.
{"formula": "Ti2V3Al3", "space_group": "Pmmm", "property": "Bader charges", "method": {"name": "r²SCAN, with Bader's analysis of the density", "program": "our DFT code", "known_error": "In our tests on over 100 crystals, our DFT code's and VASP's mean charges of an element differed by 0.01 e in the median, and by about 0.3 e at most, in perchlorates, where our DFT code's match a calculation with all the electrons."}, "notes": ["Sites are numbered by element in the order of the structure's list, and are given only where an element's atoms differ by 0.05 e or more.", "A Bader charge is not an oxidation state: in a salt it's usually smaller, and in an alloy it also counts how the atoms share the space.", "Our own script averages the atoms' charges, and gives any maximum of the density on a bond between two like atoms of a non-metal or metalloid to those atoms.", "Electrons between the atoms, as in an electride, count as an atom's unless the density has a maximum there.", "The remaining notes are on the crystal's structure and ground state.", "r²SCAN can give a metal moments that are too large, or that the real one lacks, and can choose the wrong order."], "structure": {"cell": {"a": 3.622, "b": 4.019, "c": 8.258}, "sites": [["Ti", "2q", 0, 0, 0.2467], ["V", "1e", 0, 0.5, 0], ["V", "2t", 0.5, 0.5, 0.2422], ["Al", "1b", 0.5, 0, 0], ["Al", "1d", 0.5, 0, 0.5], ["Al", "1g", 0, 0.5, 0.5]], "relaxed_in": "r²SCAN", "starting_structure": "a calculated one from the Alexandria database"}, "values": {"mean_charges_e": {"Ti": 0.9, "V": -0.04, "Al": -0.57}, "charges_of_unlike_sites_e": {"V1": -0.1, "V2": 0.0, "Al1": -0.53, "Al2": -0.71, "Al3": -0.46}, "mean_basin_volumes_Å3": {"Ti": 11.7, "V": 15.0, "Al": 17.3}}, "ground_state": {"method": "r²SCAN", "program": "our DFT code", "energy_above_hull_meV_per_atom": 85, "magnetic_order": "antiferromagnetic"}, "run_times": {"this_property": ["Our DFT code, r²SCAN single point with Bader charges (16 atoms, 400 k-points, spin-polarised): 69 s on 16 vCPUs (AMD EPYC)."]}}